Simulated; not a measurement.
{"formula": "HoNi4P2", "space_group": "P4_2/mnm", "property": "Bader charges", "method": {"name": "r²SCAN, with Bader's analysis of the density", "program": "our DFT code", "known_error": "In our tests on ten compounds of lanthanides with 4f in the core, our DFT code's charge on the lanthanide was 0.03 to 0.08 e higher than VASP's, and no other element's differed by more."}, "notes": ["A Bader charge is not an oxidation state: in a salt it's usually smaller, and in an alloy it also counts how the atoms share the space.", "Our own script averages the atoms' charges, and gives any maximum of the density on a bond between two like atoms of a non-metal or metalloid to those atoms.", "Electrons between the atoms, as in an electride, count as an atom's unless the density has a maximum there.", "The remaining notes are on the crystal's structure and ground state.", "Ho is calculated as trivalent, with its 4f electrons held in the core, so their moment and levels are left out. Its PAW file is pslibrary's, regenerated with an added f projector that was set by agreement with VASP."], "structure": {"cell": {"a": 7.04, "c": 3.561}, "sites": [["Ho", "2a", 0, 0, 0], ["Ni", "8i", 0.164, 0.5838, 0], ["P", "4f", 0.2794, 0.2794, 0]], "relaxed_in": "r²SCAN", "starting_structure": "a calculated one from the Materials Project"}, "values": {"mean_charges_e": {"Ho": 1.65, "Ni": 0.0, "P": -0.81}, "mean_basin_volumes_Å3": {"Ho": 13.8, "Ni": 11.1, "P": 15.0}}, "ground_state": {"method": "r²SCAN", "program": "our DFT code", "energy_above_hull_meV_per_atom": 3, "magnetic_order_without_4f_moments": "none"}, "run_times": {"this_property": ["Our DFT code, r²SCAN single point with Bader charges (14 atoms, 504 k-points): 57 s on 4 vCPUs (AMD EPYC)."]}}